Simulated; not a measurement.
{"formula": "BiF3", "space_group": "Cmcm", "property": "refractive index and optical absorption", "method": {"name": "r²SCAN by independent particles, moved to HSE06's gap, without excitons, local fields, phonons or spin–orbit coupling", "program": "dft", "known_error": "In our tests on 54 crystals with direct gaps over 1.2 eV, it missed the refractive index measured below the gap by 3% on average, while Abbe numbers were about a quarter too high, and absorption near the edge was often only half the measured."}, "notes": ["If p, d or f levels of Bi form a band edge, spin–orbit coupling mixes them, which can brighten a weak or forbidden transition, though not one that parity forbids, and can shrink the spread between polarisations.", "The onsets share the error of HSE06's gap. In our tests on 56 compounds of Tl, Pb or Bi, HSE06 without spin–orbit coupling missed the measured gap by 0.5 eV on average, and was usually too wide.", "Coordinates of k are in the reciprocal axes of the conventional cell.", "The remaining notes are on the crystal's structure and ground state.", "The crystal's relaxation began in space group Ama2 with 8 atoms in the primitive cell, and ended within 0.03 Å of the higher symmetry of space group Cmcm.", "Without spin–orbit coupling, the gap in r²SCAN of a compound of Pb, Bi or Po can be far wider than the real one, as it is in PbTe and Bi₂Te₃.", "With spin–orbit coupling a gap in r²SCAN is usually too narrow, so it needn't be nearer the real one than the gap without."], "caution": "Some of these results are doubtful; see the notes after them.", "values": {"refractive_index_at_long_wavelengths": 1.83, "electronic_permittivity": 3.35, "refractive_index_at_589_nm": 1.86, "refractive_index_at_589_nm_by_polarisation": {"along a": 1.88, "along b": 1.84, "along c": 1.86}, "birefringence_at_long_wavelengths": 0.04, "birefringence_at_589_nm": 0.04, "abbe_number": 42, "onset_of_direct_absorption_at_1_per_μm_eV": 6.47, "onset_above_band_gap_eV": 0.07, "onset_of_direct_absorption_at_10_per_μm_eV": 6.83, "direct_absorption_at_589_nm_per_μm": 0, "efficiency_of_an_ideal_solar_cell_0.5_μm_thick_by_direct_absorption_percent": 0.0}, "measured": ["Measured on BiF3 (phase not stated): refractive index 1.64 (at 10000 nm).", "Measured on BiF3 (phase not stated): refractive index 1.74 (at 589 nm).", "Measured on BiF3 (cubic, Fm-3m): refractive index 1.74 (at 589 nm)."], "structure": {"cell": {"a": 3.818, "b": 7.868, "c": 7.248}, "sites": [["Bi", "4c", 0, 0.2494, 0.25], ["F", "4c", 0, 0.968, 0.25], ["F", "8f", 0, 0.3358, 0.5732]], "relaxed_in": "r²SCAN", "starting_structure": "a guess, made by putting other elements into another crystal's structure, and relaxing or resizing it with learned potentials"}, "ground_state": {"method": "r²SCAN", "program": "dft", "energy_above_hull_meV_per_atom": 10, "magnetic_order": "none"}, "notes_on_the_results": {"notes": ["Every transition is moved up by 0.87 eV, which makes the least direct gap 6.40 eV, as in HSE06. That is also its band gap.", "The transition across r²SCAN's least direct gap, at a point near k = (0, 1, 0.27), is weak: its Kane energy 2|p|²/m is 0.54 eV, as a mean over polarisations (0.00 along a, 0.00 along b and 1.6 along c). The first transition at that point whose mean Kane energy is 1 eV or more lies 0.37 eV higher.", "Some polarisation reaches 1 per μm at 6.41 eV, and at 7.08 eV all of them do, a spread of 0.67 eV. By axis, it is first reached at 7.08 eV along a, 6.59 eV along b and 6.41 eV along c.", "Up to 13 eV, the mean ε₂, smoothed by 0.1 eV, has peaks of 7.4 at 7.5 eV, 6.8 at 8.7 eV, 6.8 at 9.6 eV and 3.1 at 10.7 eV.", "Spin–orbit coupling, which is left out, narrows the least direct gap by 0.88 eV, and may move the onsets by as much.", "The remaining notes are on the crystal's structure and ground state.", "The crystal lies 10 meV per atom above another structure of this formula, in space group Pnma."]}, "run_times": {"this_property": ["HSE06 single point with band energies (8 atoms, 75 k-points, bands at 8 k-points): 12 s on 16 vCPUs (Intel Xeon).", "r²SCAN single point with independent-particle optics (8 atoms, 180 k-points, 90-point k-mesh for the optics, 62 bands, k·p interpolation between the k-points): 60 s on 4 vCPUs (Intel Xeon).", "r²SCAN single point with independent-particle optics (8 atoms, 180 k-points, 1 k-point for the optics, 17 empty bands): 28 s on 4 vCPUs (Intel Xeon).", "Together these used 9.1 vCPU-minutes."]}}